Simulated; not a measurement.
{"formula": "RaSrZrSnO6", "space_group": "F-43m", "property": "relaxed structure and formation energy", "method": {"name": "r²SCAN", "program": "dft", "known_error": "On oxides and halides in our tests, it missed measured formation enthalpies by 0.07 eV per atom and volumes by 1% on average."}, "notes": ["A learned potential took the relaxation's first steps, and DFT finished it. No distortion of lower symmetry was looked for, except any that an order of spins or orbitals brings, so the crystal may be unstable against one.", "The values with spin–orbit coupling rest on a further run, with no atom moved. All the others leave it out.", "The hull is built from a list of measured and predicted phases of these elements, in the same method. Most of those were relaxed by a learned potential and then loosely by DFT, which in a few left the potential's cell as it was.", "In our tests the cohesive energies of 22 transition metals missed by 0.4 eV per atom on average, and a compound carries its elements' errors in proportion.", "Our list of phases has no other structure of this formula, so none was compared.", "Nearly all the compounds of Ra from which the hull is built are copies of like elements' compounds, so a missing competing phase is likelier than usual.", "Radium has no stable isotope, so this crystal is radioactive.", "The gap in r²SCAN is typically 20 to 30% too narrow, by our tests."], "structure": {"cell": {"a": 8.317}, "sites": [["Ra", "4a", 0, 0, 0], ["Sr", "4b", 0.5, 0.5, 0.5], ["Zr", "4c", 0.25, 0.25, 0.25], ["Sn", "4d", 0.75, 0.75, 0.75], ["O", "24g", 0.5015, 0.25, 0.25]], "relaxed_in": "r²SCAN", "before_relaxation": {"source": "a guess, made by putting other elements into another crystal's structure, with its cell estimated from like compounds, by learned potentials and a fit to DFT's volumes", "space_group": "F-43m", "cell": {"a": 8.343}, "sites": [["Ra", "4a", 0, 0, 0], ["Sr", "4b", 0.5, 0.5, 0.5], ["Zr", "4c", 0.25, 0.25, 0.25], ["Sn", "4d", 0.75, 0.75, 0.75], ["O", "24g", 0.5007, 0.25, 0.25]]}}, "values": {"formation_energy_eV_per_atom": -2.983, "energy_above_hull_meV_per_atom": 27, "cohesive_energy_eV_per_atom": 5.91, "band_gap_eV": 4.84, "gap_is_direct": false, "least_direct_gap_eV": 4.88, "density_g_per_cm3": 7.15, "volume_Å3_per_atom": 14.38, "magnetic_order": "none", "formation_energy_with_spin_orbit_eV_per_atom": -2.98, "band_gap_with_spin_orbit_eV": 4.84, "least_direct_gap_with_spin_orbit_eV": 4.89, "dimensions_of_bonding": 3, "is_polar": false, "nearest_neighbours_Å": {"Sn–O": 2.07, "Zr–O": 2.09, "Ra–O": 2.94, "Sr–O": 2.94}, "neighbours": {"Ra": "12 O at 2.94 Å [RaO₁₂ cuboctahedron]", "Sr": "12 O at 2.94 Å [SrO₁₂ cuboctahedron]", "Zr": "6 O at 2.09 Å [ZrO₆ octahedron]", "Sn": "6 O at 2.07 Å [SnO₆ octahedron]", "O": "1 Sn at 2.07 Å, 1 Zr at 2.09 Å (Sn–O–Zr 180°), 2 Sr at 2.94 Å and 2 Ra at 2.94 Å"}, "shortest_distances_of_other_pairs_Å": {"Ra–Zr": 3.6, "Ra–Sn": 3.6, "Sr–Zr": 3.6, "Sr–Sn": 3.6}, "lowest_mixture_of_other_formulas": [{"formula": "Ra2ZrSnO6", "space_group": "Fm-3m", "share_of_atoms": 0.5, "formation_energy_eV_per_atom": -2.968, "structure_is_by_analogy": true}, {"formula": "Sr2ZrSnO6", "space_group": "P2_1/c", "share_of_atoms": 0.5, "formation_energy_eV_per_atom": -3.052, "structure_is_from": "Alexandria"}], "energy_above_that_mixture_meV_per_atom": 27}, "notes_on_the_results": {"notes": ["Through its 12 O, Ra shares faces with 6 Sr, 4 Zr and 4 Sn, and corners with 12 Ra. Through its 12 O, Sr shares faces with 6 Ra, 4 Zr and 4 Sn, and corners with 12 Sr. Through its 6 O, Zr shares faces with 4 Ra and 4 Sr, and corners with 6 Sn. Through its 6 O, Sn shares faces with 4 Ra and 4 Sr, and corners with 6 Zr.", "The formation energy is relative to bcc Ra, fcc Sr (ferromagnetic in r²SCAN, unlike the real metal; the moments lower that metal by about 8 meV per Sr atom), ω-Zr (lower in r²SCAN than its usual form), grey Sn and O₂ molecules.", "The relaxed crystal is itself among the listed phases, one built by analogy with a form of BaSrZrSnO₆.", "No moments survive from a start with parallel spins.", "The band gap is indirect, from Γ to X. The least direct gap lies at X."]}, "run_times": {"relaxation_and_ground_state": ["The learned potential PET-MAD, first guess at the structure, which DFT may not use (10 atoms): 11 s on 4 vCPUs (AMD EPYC).", "r²SCAN single point, 3 runs (10 atoms): from 6 s (4×4×4 k-mesh) to 13 s (4×4×4 k-mesh, spin-polarised) on 4 vCPUs (Intel Xeon), summing to 31 s.", "r²SCAN relaxation (10 atoms, 4×4×4 k-mesh, 5 steps): 27 s on 4 vCPUs (Intel Xeon).", "r²SCAN single point with band energies, 2 runs (10 atoms, 4×4×4 k-mesh): 8 s (bands at 12 k-points) and 10 s (bands at 32 k-points) on 4 vCPUs (Intel Xeon).", "r²SCAN+SOC single point with band energies (10 atoms, 4×4×4 k-mesh, bands at 8 k-points): 39 s on 4 vCPUs (Intel Xeon).", "Together these used 8.4 vCPU-minutes."]}}